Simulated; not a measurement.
{"formula": "Hf2BC", "space_group": "Cmcm", "property": "optical response and colour of a metal", "method": {"name": "r²SCAN", "program": "dft", "known_error": "In our tests on 21 metals, its reflectance near 633 nm missed the measured one by 4 percentage points in the median, but by 19 to 28 in copper, TiN and AuAl₂, and in an earlier test by 38 in VN."}, "notes": ["The spectrum is that of independent particles, without local fields or spin–orbit coupling. The free electrons' damping isn't calculated, but taken as 0.1 eV. The transitions between bands are smeared by 0.1 eV, and their lifetimes, which would smooth peaks and dips, are left out.", "A reflectance is a flat surface's at normal incidence, and the colour is that of its mirror reflection in daylight. They and ε are means over polarisations. The film is free-standing and has that mean ε, and the sunlight is AM1.5G. The sphere is far smaller than the wavelength, and a value for a range is a mean over photon energy.", "The lowest plasmon is taken as the first energy at which ε₁ rises through zero with an ε₂ under 2, or under 5 if that zero is sharp. The strongest peak of energy loss can lie far higher. Over 8 eV ε₁ often grazes zero, so the plasmon can be many eV wide, and another zero could have counted. Its energy hasn't been tested against measurement."], "values": {"unscreened_plasma_energy_of_free_electrons_eV": 4.09, "least_unscreened_plasma_energy_over_polarisations_eV": 3.19, "polarisation_of_plasmon_and_onset": "along c", "lowest_plasmon_eV": 20.92, "interband_onset_eV": null, "reflectance_percent": {"450 nm": 41, "550 nm": 45, "633 nm": 44, "650 nm": 44}, "permittivity_at_633_nm": {"ε1": 9.1, "ε2": 16}, "interband_ε2": {"0.5 eV": 18, "0.75 eV": 12, "1 eV": 10, "1.25 eV": 10, "1.5 eV": 12, "2 eV": 15, "3 eV": 13, "5 eV": 8.3}, "colour_CIELAB": {"L*": 72, "a*": 0, "b*": 4, "C*": 4}, "sunlight_absorbed_by_an_opaque_piece_percent": 54, "daylight_through_a_10_nm_film_percent": 28, "width_of_hyperbolic_range_eV": 0.08, "absorption_of_a_small_sphere_in_water_um2_per_um3": {"400 to 700 nm": 13, "700 to 1350 nm": 7.0}, "mean_interband_ε2_from_800_to_2500_nm": 12}, "structure": {"cell": {"a": 3.38, "b": 18.81, "c": 3.232}, "sites": [["Hf", "4c", 0, 0.07, 0.25], ["Hf", "4c", 0, 0.3085, 0.25], ["B", "4c", 0, 0.4736, 0.25], ["C", "4c", 0, 0.1888, 0.25]], "relaxed_in": "r²SCAN", "starting_structure": "a calculated one from the Alexandria database"}, "ground_state": {"method": "r²SCAN", "program": "dft", "energy_above_hull_meV_per_atom": 45, "magnetic_order": "none"}, "notes_on_the_results": {"notes": ["The free electrons' plasma energy is 4.09 eV (3.7 along a, 3.2 along b and 5.1 along c). The plasmon is given for light polarised along c, where the crystal conducts best. That polarisation's ε₁ first rises through zero at 1.30 eV, but with an ε₂ of 9.8 that is too damped to count as a plasmon. The lowest zero that is sharp, or has little loss, is the plasmon at 20.92 eV.", "Up to 8 eV, the mean ε₂ of the transitions between bands has a local peak of 16 at 2.2 eV. For light polarised along c, the ε₂ of the transitions between bands is already over 1 at 0.3 eV, the lowest energy that is looked at, so no onset is given. A clear window, in which it stays under 1 just above the plasmon, is looked for only where the plasmon lies under 5 eV.", "At 633 nm, depending on the polarisation, it reflects 45% along a, 49% along b and 39% along c, a contrast of 10 points.", "The absorption of a small sphere of it in water has no strong, clear peak between 0.5 and 5 eV, but rises to 50 μm² per μm³ by 5 eV. The sphere's plasmon needs ε₁ near −3.5 and a small ε₂.", "From 0.86 eV to 0.94 eV the crystal is hyperbolic: ε₁ is negative for one polarisation and positive for another, and in both larger in size than ε₂. The loss matters least at 0.90 eV, where ε is −6.3 + 18i along a, 10 + 8.5i along b and −15 + 12i along c. Its lower end is set by the positive ε₁, and just beyond it ε is 8.5 + 8.5i along b. Its upper end is set by the negative ε₁, and just beyond it ε is −12 + 12i along c."]}, "run_times": {"this_property": ["r²SCAN single point with independent-particle optics (8 atoms, 640 k-points, 320-point k-mesh for the optics, 113 bands, k·p interpolation between the k-points): 73 s on 4 vCPUs (AMD EPYC)."]}}